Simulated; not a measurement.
{"formula": "LiAgOsBr6", "space_group": "P-31c", "property": "magnetic ground state among collinear orders", "method": {"name": "r²SCAN+rVV10", "program": "dft", "known_error": "On insulators without a U in our tests, it told rightly whether a magnet has a net moment or is an antiferromagnet in 124 of 135, missed measured ordered moments by 0.4 μB on average, and gave an order to 9 of 22 that really have none. Its competing phases and elements may have used any of our builds. Put on one zero, their energies agreed within 0.13 meV per atom in nine of ten, but about one magnetic run in fifty ended in another state."}, "notes": ["The moments are spins alone, and a site's is that within a sphere whose radius is about 0.4 of its atom's shortest bond. That holds only a third to three quarters of a 4d or 5d ion's spin.", "The values with spin–orbit coupling rest on a further run, with no atom moved and the spins started along c. All the others leave it out.", "The ground state's two gaps alone don't show whether spin–orbit coupling has inverted the bands.", "Without a U, the gap in r²SCAN+rVV10 of a compound with moments on an open d shell can be several times too narrow.", "The magnetic orders were compared without spin–orbit coupling, which is strong on Os, and can change which is lowest."], "caution": "Some of these results are doubtful; see the notes after them.", "values": {"magnetic_order": "antiferromagnetic", "kind_of_order_is_decided_in_this_method": true, "net_moment_μB_per_formula_unit": 0.0, "site_moments_μB": {"Os": [1.18, -1.18], "Br": [0.04, -0.04]}, "with_spin_orbit": {"sizes_of_spin_moments_μB": {"Os": 1.06}}, "without_it_on_the_same_k_points": {"sizes_of_spin_moments_μB": {"Os": 1.18}}, "list_of_orders": [{"order": "spins opposed in 2/3 of the Os–Os pairs at 6.58 Å and 1/3 at 7.12 Å", "energy_meV_per_magnetic_atom": -10.7}, {"order": "the ground state's order (spins opposed in none of the Os–Os pairs at 6.58 Å and all at 7.12 Å)", "energy_meV_per_magnetic_atom": -10.5}, {"order": "spins opposed in 2/3 of the Os–Os pairs at 6.58 Å and 2/3 at 7.12 Å", "energy_meV_per_magnetic_atom": -9.4}, {"order": "spins opposed in none of the Os–Os pairs at 6.58 Å and half at 7.12 Å", "energy_meV_per_magnetic_atom": -5.2}, {"order": "parallel spins", "energy_meV_per_magnetic_atom": 0}]}, "structure": {"cell": {"a": 6.593, "c": 12.081}, "sites": [["Li", "2c", "1/3", "2/3", 0.25], ["Ag", "2b", 0, 0, 0], ["Os", "2d", "2/3", "1/3", 0.25], ["Br", "12i", 0.0185, 0.3648, 0.6307]], "relaxed_in": "r²SCAN+rVV10", "starting_structure": "a calculated one from the Alexandria database"}, "ground_state": {"method": "r²SCAN+rVV10", "program": "dft", "energy_above_hull_meV_per_atom": 22}, "notes_on_the_results": {"notes": ["By their coarse meshes of k-points, the list's energies can be several meV off.", "Spins are parallel out to 6.59 Å, and opposed in all of the Os–Os pairs at 7.14 Å and in all at 9.72 Å. The spins form alternating (001) layers, 6.0 Å apart. With its spins parallel, the net moment is 2.00 μB per formula unit, which counts the spin outside the spheres too.", "This is the lowest state found from ten collinear starts. The list's distances and energies, per Os, are from rougher runs with fewer k-points, on the structure to which parallel spins first relaxed. With the two compared states relaxed and with the full k-points, this state lies 11.5 meV per Os below parallel spins. The order that is lowest in the list ends 14.7 meV per Os above this one. The list leaves out the state without moments, which lies at +307.", "Parallel spins gain 11.7 meV per Os on leaving the crystal's symmetry, under which the electrons share a degenerate level's orbitals equally. That comes from filling some of those orbitals rather than others, together with the distortion, and mostly from the filling if the atoms hardly move. The comparison of the orders allows for it.", "A distortion to a lower symmetry shifts atoms by up to 0.02 Å, which is averaged out in the structure that is given."]}}